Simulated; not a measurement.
{"film": "amorphous In–Ga oxide (In:Ga = 1:5)", "defect": "an added O₂ molecule", "series": "O₂ molecules in amorphous In–Ga oxide (In:Ga = 1:5), from site to site", "method": "Plane-wave PAW DFT in our DFT code, at the one k-point (¼, ¼, ¼) and at the film's own fixed lattice. r²SCAN found the structures, with the middle of a smooth cutoff at 330 eV in the searches and then at 540 eV. HSE06, DD-PBE0 and HISS are single points at those structures, at 510 eV. DD-PBE0 has 1/ε∞ = 0.298 of exact exchange, by the film's calculated ε∞, and HISS is a double range-separated hybrid. An even number of electrons was relaxed without spin, and then tested for a lower magnetic state in r²SCAN, but not in the hybrids. \"HSE06, relaxed\" is no single point, but has each structure converged again in HSE06. At each charge DFT relaxed starting structures about the site. Where a first round of those gave a form of the wanted sort, with an even number of electrons, a learned potential proposed more. The lowest form of that sort was taken, which needn't be the lowest in the cell. Where hops were searched, it then settled, step by step, into any lower minimum that it reaches with its charge kept, either over less than 0.2 eV or, if that minimum is no hop away, by a way no higher than its lowest hop. The film wasn't annealed about it. The two added O stay bonded: as a molecule at 0, a superoxide at −1 and a peroxide at −2. Unlike other even forms, the molecule was relaxed with spin, as a triplet, and has to keep at least 1.4 of its spin of 2 on its own atoms. Two separate added O may lie lower, and so may the charge −4, as two oxide ions. The first starts lay within about 3.5 Å of the chosen O, and were followed wherever they relaxed to. No dispersion correction was added, which would lower a molecule's energy in the film. Its turning and rattling are treated as harmonic vibrations, which is crude in a wide void. A formation energy has the Fermi level at the same method's conduction edge, counts O from ½O₂ at rest, and has Kumagai and Oba's correction for a charge's images. A level (q/q′) is the Fermi level at which those charges' lowest forms tie. Unless they say otherwise, levels are counted from the same method's conduction edge in the perfect cell, with its atoms at rest, so a positive one is in the band. The valence edge is that cell's highest filled level, and a level under it means that the holes would rather be in the band. Two charges' forms may lie at different places, and what is calculated from both then includes the energy of that move. The edges are from a 2×2×2 mesh through Γ. Electrons that spread over more than a quarter of the atoms are the band's, and give no value. Atoms' charges and spins, lengths and harmonic wavenumbers are r²SCAN's, the last with all but the defect's own atoms held. A free energy adds the ideal gases, those atoms' modes and an O₂'s spin states, less the chosen O's three modes for each O of the film that those atoms include or replace, and no other change in the film's vibrations or edges. To see whether the glass itself had relaxed, each of r²SCAN's forms was undone and relaxed, which can miss a gain. A form one hop away wasn't, and may include one. It's the end of a hop that was recorded, and others may end lower. In, Ga and Zn count as bonded to O, F or N within 2.65, 2.35 and 2.5 Å, and to Cl within 0.35 more. Two anions are bonded within 2.1 Å, or 2.3 with Cl. A metal's count of O leaves out an added O₂. Its bond to O is broken or made if it passes that length by 0.15 Å on both sides. Coordinates are in Å from the middle of the defect's anions, or from the O that has most of a lone hole, as are a form's distances to the chosen site and to other forms. The film's change leaves out any atom that is added or taken out, with its bonds.", "film's_making": "The film is modelled by 8 cubic, periodic and stoichiometric cells of 180 atoms, with no surface and no hydrogen of their own. A learned potential cooled each from a melt, at 10 K/ps from 1,900 to 700 K, at no pressure. r²SCAN relaxed the cells to zero pressure, though a cube keeps a shear stress of about 1 GPa, and aged them: it put a vacancy (neutral, and +2) or a proton at each O, or a hydride beside each metal atom, relaxed, undid that and relaxed again, and kept any form that was over 0.04 eV lower with no O–O or metal–metal bond. A wider search can still find lower ones. A sputtered or ALD film isn't made so, and its structure may differ.", "known_errors": "At 30 sites of ten such defects in three compositions, r²SCAN's search was repeated with up to twice the starts and other random shakes. Of their 55 forms, 51 kept their energy within 0.05 eV. The other four differed by 0.3 to 0.5 eV (20 to 35% of r²SCAN's mean gap), two each way, so a search can miss a lower form. In cells four times as large, relaxed again in r²SCAN at the lower cutoff and with no new search, 55 formation energies moved by 0.13 eV, and 39 levels by 0.12 (root mean squares; both about 9% of that gap). Those of charged added O, of two holes and of two trapped electrons moved by up to 0.5. At the same structures, 16 r²SCAN levels differed in VASP by 0.04 eV, and 47 formation energies by 0.08 (root mean squares; 3 and 6% of that gap). From each method's conduction edge, 27 two-electron levels of added O, and of N, F or Cl in an O's place, lay on average 0.60 eV higher in r²SCAN than in the RPA with G₀W₀'s edge, and 0.42 higher in HSE06 (20 and 14% of G₀W₀'s gap). DD-PBE0's and HISS's differed from the RPA's by 2 and 4% of it (root mean squares).", "lab_check": "No energy or level of this defect in an amorphous film was compared with a measurement, so those and their trends with composition are unchecked. We found no sound measured energy of a peroxide of In, Ga or Zn. In crystals, the enthalpies of making Li₂O₂, SrO₂ and BaO₂ from their metals' oxides and O₂ were compared with measured ones, at 298 K and with r²SCAN's harmonic modes. HSE06's were too high by 0.29 eV for each added O (a root mean square; 49% of their size), which misses our bar of 0.2 eV, DD-PBE0's by 49%, HISS's by 41% and r²SCAN's by 27%. HSE06's changes between metals were off by 17% of the measured changes, within our bar of 50%. HSE06's gap of amorphous InGaZnO₄ is 21% under measured ones, and DD-PBE0's and HISS's are 8 to 9% over.", "cell": {"atoms": "In12 Ga60 O108", "side_Å": 12.98, "film's_density_g/cm³": 5.5}, "site": "cell 2, site 86, an O that was chosen beside its cell's widest void", "cell's_gap_eV": {"r²SCAN": 2.07, "HSE06": 3.18, "DD-PBE0": 4.38, "HISS": 4.22, "HSE06, relaxed": 3.21}, "calculated_static_permittivity_in_the_correction": 11.8, "charges": [{"charge": "0", "starting_structures": "28", "it_is": "a triplet O₂ molecule", "bonds": ["O–O at 1.206 Å"], "its_anions": [{"atom": "O", "its_metals_(and_how_many_O_each_has)": "none", "Bader_charge_e": -0.05, "spin": 0.93}, {"atom": "O", "its_metals_(and_how_many_O_each_has)": "none", "Bader_charge_e": -0.03, "spin": 0.94}], "from_the_chosen_site_Å": 2.46, "film's_change": {"furthest_move": "O by 0.28 Å"}, "its_own_atoms'_wavenumbers_cm⁻¹": [1582, 219, 196, 167, 150, 123], "formation_energy_eV": {"r²SCAN": 0.56, "HSE06": 0.93, "DD-PBE0": 0.88, "HISS": 0.78, "HSE06, relaxed": 0.92}, "to_add_for_a_free_energy_eV": {"against": "0.2 bar of O₂", "100 °C": 0.65, "250 °C": 0.89}}, {"charge": "−1", "starting_structures": "14", "it_is": "a superoxide ion", "bonds": ["O–O at 1.324 Å"], "its_anions": [{"atom": "O", "its_metals_(and_how_many_O_each_has)": "none", "Bader_charge_e": -0.25, "spin": 0.6}, {"atom": "O", "its_metals_(and_how_many_O_each_has)": "Ga at 2.06 Å (4 O), In at 2.29 Å (5 O)", "Bader_charge_e": -0.52, "spin": 0.32}], "from_the_chosen_site_Å": 3.79, "film's_change": {"furthest_move": "O by 1.24 Å", "move_over_0.5_Å": "1 O", "bonds_broken": "1 In–O", "bonds_made": "1 Ga–O"}, "atoms_within_3.5_Å_xyz": "O 0.08 0.53 -0.39; O -0.08 -0.53 0.39; Ga 1.31 -2.03 0.20; Ga -2.07 1.20 -1.15; In -2.02 -1.71 0.61; O -1.30 0.07 -2.47; O -2.01 1.84 0.64; O 0.14 -2.48 -1.31; O 2.35 0.82 1.32; O 2.59 -1.28 -0.82; O -3.07 -0.21 -0.30; Ga -1.25 -1.73 -2.37; O 1.87 -1.80 2.06; Ga 1.80 -0.13 2.82; O -0.72 -2.65 1.93; Ga 2.22 2.49 0.52; O -1.01 2.95 -1.44; Ga -2.27 1.18 2.33", "its_own_atoms'_wavenumbers_cm⁻¹": [1160, 457, 295, 236, 215, 211], "highest_filled_Kohn–Sham_level,_where_it's_over_the_valence_edge_and_lies_at_the_defect,_from_the_conduction_edge_eV": {"r²SCAN": -1.46, "HSE06": -2.69, "DD-PBE0": -3.92, "HISS": -3.82, "HSE06, relaxed": -2.58}, "formation_energy_eV": {"r²SCAN": -0.34, "HSE06": -0.15, "DD-PBE0": -0.68, "HISS": -0.69, "HSE06, relaxed": -0.18}, "of_which_the_images'_correction_in_r²SCAN_eV": 0.1, "to_add_for_a_free_energy_eV": {"against": "0.2 bar of O₂", "100 °C": 0.72}}, {"charge": "−2", "starting_structures": "49", "it_is": "a peroxide ion", "bonds": ["O–O at 1.475 Å"], "its_anions": [{"atom": "O", "its_metals_(and_how_many_O_each_has)": "Ga at 2.00 Å (4 O), In at 2.23 Å (4 O)", "Bader_charge_e": -0.74}, {"atom": "O", "its_metals_(and_how_many_O_each_has)": "Ga at 1.97 Å (4 O)", "Bader_charge_e": -0.65}], "from_the_chosen_site_Å": 3.45, "film's_change": {"furthest_move": "In by 1.12 Å", "move_over_0.5_Å": "2 In, 2 O and 2 Ga", "bonds_broken": "3 In–O and 3 Ga–O", "bonds_made": "2 In–O and 2 Ga–O"}, "atoms_within_3.5_Å_xyz": "O -0.11 -0.56 0.46; O 0.11 0.56 -0.46; Ga 1.30 1.97 0.22; Ga 0.93 -2.19 -0.05; In -2.06 -1.64 0.53; O 2.20 0.81 1.44; O -2.50 1.46 0.33; O 2.27 -1.59 -1.11; Ga -2.41 0.92 -1.52; Ga 1.44 -0.44 2.60; O -0.38 -2.65 -1.48; O -1.53 -0.14 -2.82; O 1.62 -2.09 1.83; O 0.05 3.25 0.86; O -3.20 -0.68 -0.82; O 1.45 2.56 -1.63; Ga -1.64 3.08 0.18", "its_own_atoms'_wavenumbers_cm⁻¹": [875, 458, 426, 359, 274, 219], "highest_filled_Kohn–Sham_level,_where_it's_over_the_valence_edge_and_lies_at_the_defect,_from_the_conduction_edge_eV": {"r²SCAN": -1.06, "HSE06": -2.24, "DD-PBE0": -3.45, "HISS": -3.31, "HSE06, relaxed": -2.13}, "formation_energy_eV": {"r²SCAN": -0.8, "HSE06": -0.86, "DD-PBE0": -1.9, "HISS": -1.9, "HSE06, relaxed": -0.93}, "of_which_the_images'_correction_in_r²SCAN_eV": 0.4, "to_add_for_a_free_energy_eV": {"against": "0.2 bar of O₂"}}], "between_the_charges'_forms_in_r²SCAN_Å": {"0 and −1": 1.8, "0 and −2": 1.8, "−1 and −2": 0.6}, "levels_from_the_conduction_edge_eV": {"(0/−2)": {"r²SCAN": -0.68, "HSE06": -0.89, "DD-PBE0": -1.39, "HISS": -1.34, "HSE06, relaxed": -0.92}, "(0/−1)": {"r²SCAN": -0.9, "HSE06": -1.07, "DD-PBE0": -1.56, "HISS": -1.47, "HSE06, relaxed": -1.1}, "(−1/−2)": {"r²SCAN": -0.46, "HSE06": -0.72, "DD-PBE0": -1.21, "HISS": -1.21, "HSE06, relaxed": -0.75}}, "correlation_energy_U,_the_second_electron's_level_less_the_first's_eV": {"r²SCAN": 0.44, "HSE06": 0.36, "DD-PBE0": 0.34, "HISS": 0.26, "HSE06, relaxed": 0.35}, "stablest_of_these_charges_at_the_conduction_edge,_before_any_hop": {"r²SCAN": "−2", "HSE06": "−2", "DD-PBE0": "−2", "HISS": "−2", "HSE06, relaxed": "−2"}, "those_methods_agree_on_it": true, "notes": ["At charge −2, the film doesn't go back once the defect is undone, but in r²SCAN stays 0.19 eV over where it began."], "note_on_the_runs": "A run of rough relaxations has up to four, with the time of all and the steps of the longest.", "run_times": ["rough r²SCAN relaxations of a search, in our DFT code, 7 runs (182 atoms): 1,029 to 2,309 s each on 8 vCPUs (Intel Xeon).", "rough r²SCAN relaxations of a search, in our DFT code, 33 runs (180 to 182 atoms): 123 to 2,835 s each on 4 vCPUs (AMD EPYC, Intel Xeon).", "relaxations with a learned potential, and not DFT, 2 runs (182 atoms): 5 to 8 s each on one shared H100.", "r²SCAN relaxation and single point, in our DFT code (182 atoms): 327 s on 16 vCPUs (AMD EPYC).", "single points in HSE06, DD-PBE0, HISS, with the search for lower states, in our DFT code, 4 runs (180 to 182 atoms): 52 to 162 s each on one H100.", "HSE06 relaxation and single point, in our DFT code, 4 runs (180 to 182 atoms): 23 to 63 s each on one H100.", "r²SCAN force constants by finite differences, in our DFT code, 4 runs (180 to 182 atoms): 331 to 1,787 s each on 8 vCPUs (AMD EPYC, Intel Xeon).", "r²SCAN relaxation and single point, in our DFT code, 4 runs (180 to 182 atoms): 396 to 1,164 s each on 8 vCPUs (Intel Xeon).", "the molecule O₂ in each method, in our DFT code (2 atoms): 52 s on one H200.", "single points in r²SCAN, HSE06, DD-PBE0, HISS, with the search for lower states, in our DFT code (180 atoms): 142 s on one H100.", "single points in HSE06, with the search for lower states, in our DFT code (180 atoms): 39 s on one H100."]}